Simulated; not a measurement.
{"formula": "Mg3Zr2TiN6", "space_group": "C2/m", "property": "Seebeck coefficient against doping and temperature", "of": {"carriers": "electrons"}, "method": {"name": "Boltzmann equation at a constant relaxation time, on HSE06's bands with spin–orbit coupling, as our own script fitted them to its levels and r²SCAN's", "program": "The DFT code and BoltzTraP2 26.3.1", "known_error": "In our only tests with gaps over 1 eV in r²SCAN, on three oxides and TiCoSb, whose gaps reach 2.2 eV, it fell short of all 14 measured coefficients, typically by a third."}, "notes": ["BoltzTraP2 interpolated the bands from 563 k-points that symmetry leaves distinct, and misses further points near the edges by about 3 meV.", "Each mass is that of one parabolic band with as many electrons and the same conductivity or Seebeck coefficient.", "The values without an axis are for grains of all orientations side by side. In so low a symmetry the axes are the conductivity's principal ones, which are found anew at each doping and temperature.", "While one sign of carrier conducts, the coefficient depends on how the relaxation time changes with energy, and not on its length. The second set of values has scattering in proportion to the density of states, which in doped crystals missed measurements by more, nearly always falling short, and sometimes had the wrong sign.", "The highest power factor is sought among the dopings of 10¹⁷ to 10²¹ per cm³ that give the coefficient the carriers' own sign, and leave the Fermi level within 0.5 eV of the gap.", "Doping only moves the Fermi level in the static crystal's bands, which is crude at 10²¹ per cm³. Phonon drag and polarons are left out, and whether the crystal can be so doped or so heated isn't calculated."], "caution": "Some of these results are doubtful; see the notes after them.", "structure": {"cell": {"a": 13.66, "b": 3.15, "c": 6.25, "beta": 102.65}, "sites": [["Mg", "2a", 0, 0, 0], ["Mg", "4i", 0.3379, 0, 0.6682], ["Zr", "4i", 0.3354, 0, 0.1729], ["Ti", "2c", 0, 0, 0.5], ["N", "4i", 0.1583, 0, 0.5819], ["N", "4i", 0.1676, 0, 0.0782], ["N", "4i", 0.4985, 0, 0.2684]], "relaxed_in": "r²SCAN", "starting_structure": "a calculated one from the Alexandria database"}, "values": {"net_doping_per_cm3": [1e+18, 1e+19, 1e+20, 1e+21], "seebeck_coefficient_microvolt_per_K": {"300 K": [-490, -298, -131, -37], "600 K": [-594, -397, -209, -69], "900 K": [-650, -452, -259, -95]}, "seebeck_coefficient_with_scattering_by_density_of_states_microvolt_per_K": {"300 K": [-394, -211, -85, -18], "600 K": [-519, -324, -151, -37], "900 K": [-583, -386, -199, -55]}, "seebeck_coefficient_by_axis_microvolt_per_K": {"best conducting": {"300 K": [-479, -288, -127, -37], "600 K": [-588, -392, -206, -71], "900 K": [-649, -451, -260, -102]}, "second": {"300 K": [-480, -288, -127, -36], "600 K": [-588, -392, -206, -68], "900 K": [-648, -450, -258, -94]}, "third": {"300 K": [-529, -330, -140, -36], "600 K": [-608, -410, -216, -66], "900 K": [-655, -456, -261, -89]}}, "conductivity_over_relaxation_time_1e18_per_ohm_m_s": {"300 K": [0.066, 0.66, 6.4, 55], "600 K": [0.063, 0.63, 6.1, 53], "900 K": [0.059, 0.59, 5.8, 51]}, "conductivity_over_relaxation_time_by_axis_1e18_per_ohm_m_s": {"best conducting": {"300 K": [0.081, 0.8, 7.3, 60], "600 K": [0.072, 0.72, 6.9, 59], "900 K": [0.067, 0.67, 6.5, 58]}, "second": {"300 K": [0.074, 0.73, 6.7, 56], "600 K": [0.066, 0.65, 6.3, 54], "900 K": [0.061, 0.61, 6.0, 52]}, "third": {"300 K": [0.044, 0.46, 5.3, 48], "600 K": [0.051, 0.51, 5.2, 46], "900 K": [0.05, 0.5, 5.0, 43]}}, "undoped_seebeck_coefficient_microvolt_per_K": {"900 K": -364}, "undoped_seebeck_coefficient_with_scattering_by_density_of_states_microvolt_per_K": {"900 K": -671}, "undoped_seebeck_coefficient_by_axis_microvolt_per_K": {"best conducting": {"900 K": -422}, "second": {"900 K": -346}, "third": {"900 K": -313}}, "undoped_conductivity_over_relaxation_time_1e18_per_ohm_m_s": {"900 K": 0.00025}, "undoped_conductivity_over_relaxation_time_by_axis_1e18_per_ohm_m_s": {"best conducting": {"900 K": 0.00027}, "second": {"900 K": 0.00026}, "third": {"900 K": 0.00022}}, "undoped_carriers_of_each_sign_per_cm3": {"900 K": 2800000000000000.0}, "fermi_level_above_the_conduction_band_bottom_eV": {"300 K": [-0.07, -0.01, 0.08, 0.31], "600 K": [-0.21, -0.09, 0.05, 0.3], "900 K": [-0.38, -0.2, 0.0, 0.29]}, "conductivity_mass_in_electron_masses": {"300 K": [0.42, 0.43, 0.44, 0.52], "600 K": [0.45, 0.45, 0.46, 0.53], "900 K": [0.48, 0.48, 0.48, 0.55]}, "seebeck_mass_in_electron_masses": {"300 K": [0.97, 1.0, 1.1, 1.2], "600 K": [1.1, 1.1, 1.1, 1.2], "900 K": [1.1, 1.1, 1.1, 1.1]}, "highest_power_factor_over_relaxation_time_1e10_W_per_m_K2_s": {"300 K": 11, "600 K": 31, "900 K": 53}, "doping_at_that_power_factor_per_cm3": {"300 K": 1e+20, "600 K": 3e+20, "900 K": 4e+20}, "seebeck_coefficient_at_that_power_factor_microvolt_per_K": {"300 K": -126, "600 K": -132, "900 K": -147}, "gap_of_these_bands_eV": 1.72}, "ground_state": {"method": "r²SCAN", "program": "dft", "energy_above_hull_meV_per_atom": 31, "magnetic_order": "none"}, "notes_on_the_results": {"notes": ["The bands are r²SCAN's, corrected by a fit to HSE06's own levels at 45 k-points. Near the edges the fit misses a point that is left out of it by about 2 meV, on average.", "The bands have a gap of 1.72 eV, against a gap of 1.09 eV in r²SCAN with spin–orbit coupling.", "Within 0.3 eV of their bottom, the conduction bands have minima at the zone-boundary point k = (1, 0, 0) (one valley) and at the zone-boundary point k = (0.5, 0.5, 0) (2 valleys, 0.03 eV higher). Here k is in the reciprocal axes of the conventional cell. Valleys with a barrier of under 15 meV between them count as one.", "The undoped values hang on the gap, and the coefficient above all on the assumption that electrons and holes have the same relaxation time. At 900 K they hold only for a perfect crystal, since a real one's defects can outnumber so few carriers. At 900 K the coefficient can be tens of μV/K off, since the sums count no state over 18 kT from the Fermi level. At 300 and 600 K the gap is too wide for the sums to give them.", "The remaining notes are on the crystal's structure and ground state.", "At its size, the gap in r²SCAN is typically 20 to 40% too narrow, by our tests, and can be under half the real one."]}, "run_times": {"this_property": ["r²SCAN+SOC single point with band energies, 7 runs (12 atoms, 80 k-points): from 10 s (bands at 130 k-points) to 39 s (bands at 131 k-points) on 16 vCPUs, summing to 2.2 min.", "Gaussian-process model of a hybrid's correction to the bands, 3 runs: 1 to 2 s each on 4 vCPUs (AMD EPYC), summing to 4 s.", "HSE06+SOC single point with band energies, 2 runs (12 atoms, 36 k-points, light settings): 25 s (bands at 18 k-points) and 52 s (bands at 14 k-points) on 16 vCPUs.", "BoltzTraP2, band interpolation and Boltzmann transport (12 atoms, 7 bands, 563 irreducible k-points): 6 s on 4 vCPUs (AMD EPYC).", "BoltzTraP2, band interpolation and search for valleys (12 atoms, 7 bands, 563 irreducible k-points): 5 s on 4 vCPUs (AMD EPYC).", "Together these used 57 vCPU-minutes."]}}